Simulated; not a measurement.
{"formula": "La2UO6", "space_group": "Immm", "property": "orbital make-up of the electronic states", "method": {"name": "r²SCAN, with Löwdin's projections of the states", "program": "our DFT code", "known_error": "In our tests on 61 crystals, our DFT code and VASP agreed within 0.05 eV on a centre and 1 point on a share nine times in ten, but another choice of orbitals often changes a share by 10 to 60% of itself, and typically moves a centre by 0.1 eV, or by 0.3 for an early metal's d and 0.7 for a metal's p."}, "notes": ["Our DFT code projects the states on free atoms' orbitals, made orthogonal by Löwdin's method, and our own script averages over energy, so counts and shares are approximate.", "A shell's centre is the mean energy of the middle 80% of its filled states, over all its element's atoms, and its marks are the means around their 10% and 90% points. Its count includes its share of the bonds, so a formally empty shell has one too.", "What a shell has below the lowest energy that is counted, as in the 2s bands of N, O and F, is left out, so its count can be short.", "Energies are from the valence-band top, and states are counted down to −12 eV. A shell may have gaps between its marks, so its centre is a mean and needn't be a level. Weight in a distant band can pull a mark far out, and the centre too.", "In reality the 5f states of U are much changed by spin–orbit coupling and by correlation, which are left out, so their figures are only a rough guide.", "The shares of the highest filled and the lowest empty state are means over any states that are degenerate with them. Those within 0.3 eV can differ, since a flatter band nearby can outweigh that state.", "The rest of the states lies in shells that aren't named, such as most elements' outer s, or in no orbital, as between the atoms. Most metals' empty p shells aren't projected on, so their neighbours' counts and shares take in part of that weight.", "The d shells of La and U are wide enough to take in part of the neighbours' states, so their weight in the filled states can be too high.", "The f shell of La is empty in the free atom, so its count is mixed in from other states, and its weight in the filled states depends much on the projection.", "The remaining notes are on the crystal's structure and ground state.", "Where empty 5f levels set the gap, that in r²SCAN can be far narrower than a hybrid functional's, and we haven't tested it against measurement.", "With spin–orbit coupling a gap in r²SCAN is usually too narrow, so it needn't be nearer the real one than the gap without."], "structure": {"cell": {"a": 3.962, "b": 5.585, "c": 11.501}, "sites": [["La", "4i", 0, 0, 0.3363], ["U", "2a", 0, 0, 0], ["O", "4h", 0, 0.2793, 0.5], ["O", "8l", 0, 0.2321, 0.1486]], "relaxed_in": "r²SCAN", "starting_structure": "a calculated one from the Materials Project"}, "values": {"filled_shells": {"La 5d": {"electrons_per_atom": 1.1, "centre_eV": -2.43, "lower_mark_eV": -3.7, "upper_mark_eV": -0.9}, "La 4f": {"electrons_per_atom": 0.2, "centre_eV": -1.23, "lower_mark_eV": -2.9, "upper_mark_eV": -0.3}, "U 6d": {"electrons_per_atom": 1.5, "centre_eV": -3.21, "lower_mark_eV": -3.8, "upper_mark_eV": -1.8}, "U 5f": {"electrons_per_atom": 2.4, "centre_eV": -1.61, "lower_mark_eV": -2.8, "upper_mark_eV": -0.7}, "O 2p": {"electrons_per_atom": 4.6, "centre_eV": -1.8, "lower_mark_eV": -3.5, "upper_mark_eV": -0.4}}, "shares_within_0.3_eV_of_the_valence_band_top_percent": {"O 2p": 90, "La 4f": 2, "La 5d": 2, "U 5f": 2, "the rest": 3}, "shares_within_0.3_eV_of_the_conduction_band_bottom_percent": {"U 5f": 95, "O 2p": 3, "the rest": 1}, "shares_of_the_highest_filled_state_percent": {"O 2p": 92, "La 4f": 2, "La 5d": 2, "U 5f": 1, "the rest": 3}, "shares_of_the_lowest_empty_state_percent": {"U 5f": 97, "O 2p": 1, "La 5d": 1, "the rest": 1}}, "ground_state": {"method": "r²SCAN", "program": "our DFT code", "energy_above_hull_meV_per_atom": 0, "magnetic_order": "none"}, "run_times": {"this_property": ["Our DFT code, r²SCAN single point with density of states (9 atoms, 7×7×7 k-mesh, 15×15×15 k-mesh for the density of states): 34 s on 16 vCPUs (Intel Xeon)."]}}